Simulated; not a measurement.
{"film": "amorphous InGaZnO₄ of low density (5.24 g/cm³)", "defect": "an oxygen vacancy", "method": "Plane-wave PAW DFT in VASP 6.6.1, with the potentials In_d, Ga_d_GW, Zn, O and H, at 450 eV, in a periodic amorphous cell of about 72 metal atoms, made self-consistent at the one k-point (¼, ¼, ¼). Each run begins with a rough one in PBEsol, which in a charged cell gives a BRMIX warning, as it starts from neutral atoms. Every run is a single point at a structure that r²SCAN relaxed in our DFT code, in a cell that a learned potential had quenched. A defect's structure is a minimum from a search about one site. It needn't be the lowest there, nor its charge the stable one. The cell has one defect for about 100 O, and a uniform background cancels any charge. Its O are matched to the perfect film's by the least movement, which also names any vacant site, and a distance from the defect is from the nearest of that site and its H. r²SCAN and LAK are meta-GGAs, and HSE06 is a screened hybrid. A quadrupole coupling, as NMR sees it, is C_Q = eQV_zz/h, where V_zz is the largest principal value in size of the electric field gradient at the nucleus, with the atoms at rest and no spin. η is that tensor's asymmetry, from 0 to 1, and near 1 the sign of C_Q means little. Q is 2.85783 for ²H, −25.58 for ¹⁷O, 772 for ¹¹⁵In, 107 for ⁷¹Ga and 122 for ⁶⁷Zn, in mb (Pyykkö, Mol. Phys. 116, 1328, 2018), the last good to 8%. The cores are frozen, so their polarisation is left out. The atoms described are any H, any hydroxyl's O, the nearest metal to any H on metal and, where electrons are trapped, the nearby metal or pair of metals whose spheres gain most s electrons in r²SCAN. Beside an H, those must also match the metals that hold the electrons in our DFT code. If that leaves no O or no metal, the most changed one is added, which is that within 4 Å whose 1s level the defect moves most, up or down. In, Ga and Zn count as bonded to O within 2.65, 2.35 and 2.5 Å, and to H within 2.45, 2.2 and 2.25, and H to O within 1.3.", "film's_making": "The film is modelled by 8 cubic, periodic and stoichiometric cells of 168 atoms, with no surface and no hydrogen of their own. A learned potential cooled each from a melt, at 10 K/ps from 1,900 to 700 K, in a swollen box that it then released, which left it less dense, with wider voids. r²SCAN relaxed the cells to zero pressure, though a cube keeps a shear stress of about 1 GPa, and aged them: it put a vacancy (neutral, and +2) or a proton at each O, or a hydride beside each metal atom, relaxed, undid that and relaxed again, and kept any form that was over 0.04 eV lower with no O–O or metal–metal bond. A wider search can still find lower ones. A sputtered or ALD film isn't made so, and its structure may differ.", "known_errors": "Against PySCF's r²SCAN with all electrons in 11 small molecules, the gradients at In, Ga and Zn were on average 10 to 12% too small with the usual potentials, and 2 to 4% with semicore ones, which free the next s and p shells. With either they were about 4% too small at O, and 3% too large at H. In four cells of amorphous InGaZnO₄, semicore potentials raised In's by 10%, Ga's by 9% and Zn's by 4%. No value here is corrected for that. In five defects' cells with the usual potentials, a cutoff of 600 eV or four k-points moved an element's in r²SCAN by under 1% on average. No larger cell was tried, and no second code has repeated a film.", "lab_check": "Against seven measured couplings of Zn, Ga and O in crystalline oxides and hydroxides, r²SCAN's median miss was 20%, which misses our bar of 15%, LAK's 20% and HSE06's 18%. r²SCAN's were 20 to 26% too small at three Ga, 43% at the one Zn, and up to 17% too large at three O. With semicore potentials, which we tried afterwards, its median miss was 18%. We found none at In or H, or in a film.", "series": "Quadrupole couplings: oxygen vacancies in amorphous InGaZnO₄ of low density (5.24 g/cm³)", "cell": {"name": "cell 7, site 142", "atoms_with_no_defect": "In24 Ga24 Zn24 O96", "side_Å": 13.43, "film's_density_g/cm³": 5.24}, "charge": "+2", "metals_about_the_vacant_site_in_the_perfect_film": "Ga2Zn2", "atoms_within_4_Å_of_the_defect_or_described_below,_by_their_numbers_in_this_cell,_xyz_in_Å": "the vacant site: 0.00 0.00 0.00; Zn 59: -0.49 1.45 0.97; O 166: 0.82 2.14 -0.31; O 129: 0.49 0.33 2.26; Zn 58: -2.07 -0.48 -1.29; Ga 41: 0.71 -1.46 1.94; O 106: -2.27 1.19 -0.03; Ga 37: 2.00 1.09 -1.25; O 78: 1.43 -2.50 0.66; O 163: 1.17 0.30 -2.71; O 91: 2.99 -0.09 -0.31; O 86: -0.92 -2.30 2.12; O 136: -1.71 0.75 -2.68; O 138: -2.65 -2.00 -0.51; Zn 64: 2.81 -1.96 -0.56; Ga 44: -2.57 2.07 -1.67; O 141: -1.60 2.60 2.18; Zn 62: 0.00 1.57 -3.61", "about_this_form": ["The film doesn't go back once this defect is undone, so its changes include a lasting rearrangement."], "nuclei": [{"nucleus": "¹⁷O of atom 136", "is": "the most changed O within 4 Å", "neighbours_(and_how_many_O_each_metal_has)": "Ga at 1.87 Å (4 O), Zn at 1.89 Å (3 O), Zn at 2.06 Å (4 O), Zn at 2.12 Å (4 O)", "from_the_defect_Å": 3.26, "in_the_perfect_film": "Ga at 1.82 Å (4 O), Zn at 1.94 Å (4 O), Zn at 1.96 Å (4 O)", "moved_from_there_Å": 0.31, "in_the_perfect_film_in_r²SCAN": {"C_Q_MHz": 3.59, "η": 0.39}, "C_Q_MHz": {"r²SCAN": 2.67, "LAK": 2.54, "HSE06": 2.78}, "η": {"r²SCAN": 0.83, "LAK": 0.92, "HSE06": 0.75}}, {"nucleus": "⁶⁷Zn of atom 58", "is": "the most changed metal within 4 Å", "neighbours": "O at 1.80, 1.89 and 2.10 Å; nearest metal Ga at 2.63 Å", "from_the_defect_Å": 2.49, "in_the_perfect_film": "O at 1.85, 1.94, 2.03 and 2.16 Å; nearest metal Ga at 2.73 Å", "moved_from_there_Å": 0.52, "in_the_perfect_film_in_r²SCAN": {"C_Q_MHz": 27.9, "η": 0.96}, "C_Q_MHz": {"r²SCAN": -48.3, "LAK": -47.9, "HSE06": -51.2}, "η": {"r²SCAN": 0.9, "LAK": 0.92, "HSE06": 0.83}}], "other_atoms_within_4_Å": {"columns": "the atom (and its neighbours), its distance from the defect in Å, C_Q in MHz in the perfect film in r²SCAN, the same here in r²SCAN, LAK and HSE06, and η here in r²SCAN", "rows": ["Zn 59 (4 O) 1.81 36.3 23.1 23.4 23.3 0.08", "O 166 (InGaZn) 2.31 5.13 6.09 5.70 6.28 0.17", "O 129 (InGaZn, was In2Ga) 2.34 4.45 5.83 5.46 6.01 0.09", "Ga 41 (4 O) 2.53 -13.8 -22.9 -22.9 -24.2 0.49", "O 106 (InGaZn2) 2.56 2.39 3.27 3.09 3.41 0.59", "Ga 37 (4 O) 2.60 -16.1 -11.2 -11.3 -11.8 0.74", "O 78 (InGaZn) 2.95 4.84 4.60 4.19 4.82 0.57", "O 163 (Ga2Zn) 2.97 5.19 -4.91 -4.67 5.07 1.00", "O 91 (InGaZn) 3.00 -5.37 3.18 2.93 3.33 0.58", "O 86 (InGa2) 3.26 4.81 5.49 5.10 5.71 0.17", "O 138 (InGaZn) 3.36 5.17 5.43 4.99 5.69 0.21", "Zn 64 (4 O, was 5 O) 3.47 9.4 10.6 10.6 11.0 0.16", "Ga 44 (4 O) 3.69 -12.4 14.9 15.1 15.4 0.98", "O 141 (In2GaZn) 3.75 2.39 -0.81 -0.72 -0.80 0.64", "Zn 62 (4 O) 3.94 28.5 19.7 20.0 20.1 0.94"]}, "run_times": ["r²SCAN ground state, with core levels and field gradients, in VASP, 2 runs (167 to 168 atoms): 525 to 726 s each on 16 vCPUs (AMD EPYC, Intel Xeon).", "LAK ground state, with core levels and field gradients, in VASP (167 atoms): 1,013 s on 16 vCPUs (AMD EPYC).", "HSE06 ground state, with core levels and field gradients, in VASP (167 atoms): 3,394 s on 16 vCPUs (AMD EPYC)."]}